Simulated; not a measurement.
{"material": "amorphous Ge₂Y₂O₇ on Si", "family": "amorphous insulators on silicon, germanium and other cubic channels", "design": {"channel": "Si", "host": "Ge", "guest": "Y", "share": 0.5, "nitrogen": 0}, "what": "one periodic stack of amorphous Ge₂Y₂O₇ and Si(001), with two interfaces", "formula": "Y22Ge22O93Si88", "method": "A stack is periodic, with two abrupt interfaces on Si(001), and has no native oxide, interlayer, hydrogen or fixed charge. The insulator has just enough extra anions to take the electrons of the faces' cut bonds. The insulator was melted and quenched between the faces by the learned potential PET-MAD, with every mass set to 25 u, under restraints that keep the channel whole, its back bonds free of anions, the anions apart and the film unpolarised. Then r²SCAN relaxed it for up to about eight steps at one k-point, with the channel's inner planes held, and lined up the two sides by the potentials at their atoms. The insulator's edges are medians over 6 cells of the glass alone, which PET-MAD quenched and r²SCAN relaxed. They are from PBE0 with 1/ε∞ of exact exchange, in one snapshot of PET-MAD's zero-point and 300 K vibrations. The channel's edges are HSE06's at r²SCAN's lattice, with the valence edge raised as spin–orbit coupling raises r²SCAN's. The code is our DFT code, but for the channel's lattice and spin–orbit shift and the glass's ε∞, which are VASP's.", "check_against_measurements": {"summary": "This method failed its check, against internal photoemission from one group on 12 channels and photoemission from seven groups on silicon. Between channels, a change in the insulator's conduction edge over the channel's valence edge was 0.68 eV off (root mean square), where 0.5 was allowed and predicting no change gives 0.70. A change of insulator was 0.69 eV off for electrons, against 0.64, and 0.87 for holes, against 0.92. Without silica, both were about twice as far off as predicting no change. Against internal photoemission, the conduction edges of insulators other than silica lay 0.5 eV too low on silicon, on average, and 0.5 eV too high on germanium. Barriers for holes were 0.7 eV too high on average, and Al₂O₃'s and HfO₂'s on silicon 0.9 to 2.3 eV too high. Nine of the alloy channels weren't compared, SiGe among them. The channel's gap, which the barrier for electrons subtracts, is unchecked, as are the density, the permittivity and the bonds.", "properties": {}}, "caveats": ["The potential feels no long-range field, and it sets where the ions near the interface end up, and so the interface's dipole. Melting eight pairs again in r²SCAN moved their mean barriers by up to 0.7 eV, and the standard errors leave that out.", "A stack has a gap if r²SCAN gives it over 0.3 eV at its one k-point. The others are averaged in, and the mean is unsound if they are the majority.", "By our own rule, a cell is partly crystallised if its cations' strongest Bragg peak is over half a perfect crystal's. Glassy ones have 0.15 to 0.4 of it, and some lie between.", "The hybrid's gaps of these glasses can miss those of real films by about 2 eV either way. Silica's is 9.9 eV against a measured 8.9 (Afanas'ev and Stesmans, 2000)."], "against_photoemission": "This very pair wasn't compared. In the check's Y₂O₃ on Si, the insulator's conduction edge over the channel's valence edge is 0.13 eV below the median of 2 series of measurements (whose values span 0.4 eV), and the barrier for holes is 0.14 eV below the median of 2 series of measurements (whose values span 0.8 eV). This design may miss by another amount.", "this_stack": {"electron_barrier_ev": null, "hole_barrier_ev": null, "r2scan_gap_at_one_k_point_ev": 0.258}, "mean_of_all_stacks": {"electron_barrier_ev": null, "hole_barrier_ev": null, "percent_with_a_gap": 40.0}, "partly_crystallised": false, "strongest_bragg_peak_of_the_cations": 0.206, "mean_atom_of_the_channel_faces": {"bonds_to_insulator_anions": 2.062, "bonds_to_insulator_cations": 0.0, "bonds_along_the_face": 0.0, "share_with_under_four_bonds": 0.0}, "largest_force_left_ev_angstrom": 0.132, "quench_ps": 14.1, "structure_from_learned_potential": {"lattice_angstrom": [[10.88, 0.0, 0.0], [0.0, 10.88, 0.0], [0.0, 0.0, 32.486]], "sites_fractional": [["Si", 0.0034, 0.0226, 0.4149], ["Si", 0.2215, 0.2203, 0.4216], ["Si", 0.978, 0.486, 0.4208], ["Si", 0.2744, 0.7642, 0.4134], ["Si", 0.4842, 0.9647, 0.4285], ["Si", 0.7709, 0.2766, 0.4175], ["Si", 0.5271, 0.5091, 0.4182], ["Si", 0.7221, 0.7307, 0.4244], ["Si", 0.1263, 0.377, 0.38], ["Si", 0.3813, 0.12, 0.3834], ["Si", 0.1227, 0.8765, 0.377], ["Si", 0.3863, 0.6222, 0.3748], ["Si", 0.6322, 0.3783, 0.3732], ["Si", 0.8728, 0.1352, 0.3731], ["Si", 0.6232, 0.8732, 0.3793], ["Si", 0.8713, 0.6303, 0.3795], ["Si", 0.0045, 0.2564, 0.3342], ["Si", 0.2534, 0.0027, 0.3367], ["Si", 0.999, 0.7496, 0.336], ["Si", 0.2512, 0.4995, 0.3363], ["Si", 0.499, 0.2472, 0.3371], ["Si", 0.7472, 0.9998, 0.3361], ["Si", 0.5045, 0.7525, 0.3341], ["Si", 0.7551, 0.5058, 0.3339], ["Si", 0.125, 0.125, 0.293], ["Si", 0.375, 0.375, 0.293], ["Si", 0.125, 0.625, 0.293], ["Si", 0.375, 0.875, 0.293], ["Si", 0.625, 0.125, 0.293], ["Si", 0.875, 0.375, 0.293], ["Si", 0.625, 0.625, 0.293], ["Si", 0.875, 0.875, 0.293], ["Si", 0.0, 0.0, 0.2512], ["Si", 0.25, 0.25, 0.2512], ["Si", 0.0, 0.5, 0.2512], ["Si", 0.25, 0.75, 0.2512], ["Si", 0.5, 0.0, 0.2512], ["Si", 0.75, 0.25, 0.2512], ["Si", 0.5, 0.5, 0.2512], ["Si", 0.75, 0.75, 0.2512], ["Si", 0.125, 0.375, 0.2093], ["Si", 0.375, 0.125, 0.2093], ["Si", 0.125, 0.875, 0.2093], ["Si", 0.375, 0.625, 0.2093], ["Si", 0.625, 0.375, 0.2093], ["Si", 0.875, 0.125, 0.2093], ["Si", 0.625, 0.875, 0.2093], ["Si", 0.875, 0.625, 0.2093], ["Si", 0.0, 0.25, 0.1675], ["Si", 0.25, 0.0, 0.1675], ["Si", 0.0, 0.75, 0.1675], ["Si", 0.25, 0.5, 0.1675], ["Si", 0.5, 0.25, 0.1675], ["Si", 0.75, 0.0, 0.1675], ["Si", 0.5, 0.75, 0.1675], ["Si", 0.75, 0.5, 0.1675], ["Si", 0.125, 0.125, 0.1256], ["Si", 0.375, 0.375, 0.1256], ["Si", 0.125, 0.625, 0.1256], ["Si", 0.375, 0.875, 0.1256], ["Si", 0.625, 0.125, 0.1256], ["Si", 0.875, 0.375, 0.1256], ["Si", 0.625, 0.625, 0.1256], ["Si", 0.875, 0.875, 0.1256], ["Si", 0.0038, 0.9962, 0.0825], ["Si", 0.2451, 0.2567, 0.0835], ["Si", 0.9977, 0.5018, 0.081], ["Si", 0.2506, 0.7504, 0.0816], ["Si", 0.4986, 0.0003, 0.0814], ["Si", 0.7536, 0.2437, 0.0823], ["Si", 0.5099, 0.4921, 0.0839], ["Si", 0.7457, 0.7525, 0.083], ["Si", 0.1227, 0.3777, 0.0368], ["Si", 0.3665, 0.13, 0.0428], ["Si", 0.1278, 0.8759, 0.0373], ["Si", 0.3858, 0.6184, 0.0445], ["Si", 0.6235, 0.3566, 0.0383], ["Si", 0.8781, 0.1174, 0.0394], ["Si", 0.6224, 0.8719, 0.0375], ["Si", 0.869, 0.63, 0.0401], ["Si", 0.0156, 0.2252, 0.9952], ["Si", 0.2334, 0.0289, 0.9977], ["Si", 0.9771, 0.769, 0.9979], ["Si", 0.2857, 0.485, 0.9998], ["Si", 0.473, 0.2617, 0.9977], ["Si", 0.7703, 0.9754, 0.9958], ["Si", 0.5193, 0.7145, 0.9978], ["Si", 0.7556, 0.5437, 0.9847], ["O", 0.7572, 0.4666, 0.8089], ["O", 0.7572, 0.7961, 0.466], ["Ge", 0.9302, 0.0094, 0.8513], ["O", 0.9613, 0.7726, 0.7743], ["Y", 0.0884, 0.3684, 0.7257], ["Ge", 0.036, 0.6629, 0.7432], ["O", 0.2517, 0.2577, 0.4692], ["O", 0.6729, 0.0271, 0.6822], ["O", 0.048, 0.005, 0.6276], ["O", 0.0761, 0.4366, 0.6032], ["Ge", 0.7373, 0.2316, 0.574], ["Y", 0.7658, 0.7552, 0.803], ["Ge", 0.0886, 0.9187, 0.5337], ["O", 0.0715, 0.9476, 0.8681], ["O", 0.6307, 0.6282, 0.9788], ["Y", 0.7476, 0.2202, 0.9228], ["O", 0.4521, 0.2834, 0.8388], ["Y", 0.0056, 0.7587, 0.8905], ["Y", 0.7141, 0.8221, 0.7045], ["Ge", 0.2579, 0.1232, 0.695], ["O", 0.2257, 0.9706, 0.785], ["Y", 0.0505, 0.9642, 0.7515], ["O", 0.1231, 0.1249, 0.9827], ["Ge", 0.4607, 0.734, 0.8511], ["Ge", 0.6973, 0.7897, 0.5968], ["Ge", 0.554, 0.1544, 0.8348], ["O", 0.9528, 0.2879, 0.955], ["Y", 0.0409, 0.2334, 0.6184], ["O", 0.9159, 0.3415, 0.7572], ["O", 0.1841, 0.3078, 0.5509], ["O", 0.6846, 0.2642, 0.7101], ["O", 0.1205, 0.8203, 0.5767], ["O", 0.6725, 0.3785, 0.5558], ["Ge", 0.6099, 0.5099, 0.5827], ["O", 0.4656, 0.8715, 0.8791], ["O", 0.5397, 0.9925, 0.4736], ["O", 0.245, 0.56, 0.9566], ["O", 0.914, 0.9939, 0.4516], ["Ge", 0.376, 0.6261, 0.5446], ["O", 0.9727, 0.3707, 0.6662], ["O", 0.6135, 0.1183, 0.8822], ["O", 0.4289, 0.7537, 0.9595], ["O", 0.2885, 0.3643, 0.7497], ["Y", 0.5566, 0.4619, 0.8331], ["O", 0.666, 0.135, 0.5374], ["O", 0.2214, 0.7882, 0.9032], ["Y", 0.3313, 0.8179, 0.7458], ["Y", 0.1495, 0.8348, 0.6482], ["Ge", 0.3904, 0.4859, 0.7605], ["O", 0.2247, 0.661, 0.4445], ["O", 0.9404, 0.9691, 0.5367], ["O", 0.9618, 0.5732, 0.7045], ["O", 0.9493, 0.0668, 0.8], ["Y", 0.7487, 0.4538, 0.7403], ["Ge", 0.9049, 0.981, 0.6497], ["O", 0.3546, 0.7767, 0.813], ["Y", 0.0323, 0.4861, 0.9376], ["O", 0.1452, 0.7644, 0.7208], ["Y", 0.3677, 0.5608, 0.6585], ["O", 0.1167, 0.1151, 0.4272], ["O", 0.6577, 0.8796, 0.5552], ["O", 0.7096, 0.4058, 0.9985], ["Ge", 0.1313, 0.6434, 0.4893], ["O", 0.2325, 0.963, 0.6934], ["O", 0.8545, 0.6424, 0.8611], ["O", 0.5082, 0.5352, 0.5402], ["O", 0.923, 0.9103, 0.6975], ["O", 0.3954, 0.7798, 0.5403], ["Y", 0.7761, 0.9726, 0.4988], ["O", 0.4093, 0.6162, 0.887], ["O", 0.7077, 0.3919, 0.882], ["O", 0.5343, 0.4933, 0.6284], ["O", 0.0236, 0.546, 0.4639], ["O", 0.8459, 0.8749, 0.8546], ["O", 0.1064, 0.8047, 0.4942], ["O", 0.6999, 0.2231, 0.4568], ["O", 0.4403, 0.9725, 0.6127], ["O", 0.7193, 0.6318, 0.5842], ["Ge", 0.4611, 0.8681, 0.6515], ["O", 0.325, 0.9933, 0.9617], ["O", 0.3448, 0.1013, 0.8805], ["Y", 0.4917, 0.0178, 0.9267], ["O", 0.736, 0.6565, 0.7403], ["O", 0.5925, 0.6689, 0.8311], ["O", 0.3391, 0.7579, 0.6489], ["O", 0.3587, 0.5169, 0.8129], ["O", 0.5345, 0.2082, 0.9564], ["O", 0.8766, 0.8738, 0.9819], ["O", 0.8727, 0.1406, 0.6544], ["Ge", 0.2549, 0.1946, 0.5192], ["O", 0.6237, 0.6181, 0.4322], ["Y", 0.8663, 0.2541, 0.8131], ["O", 0.1867, 0.5018, 0.6768], ["Y", 0.474, 0.97, 0.5455], ["O", 0.2957, 0.5555, 0.5883], ["O", 0.5462, 0.4401, 0.7642], ["O", 0.6553, 0.2242, 0.6208], ["Y", 0.5621, 0.2914, 0.5001], ["O", 0.4113, 0.1767, 0.5286], ["O", 0.1416, 0.1616, 0.7345], ["Ge", 0.0408, 0.516, 0.6535], ["O", 0.2154, 0.2159, 0.6549], ["O", 0.6726, 0.195, 0.7999], ["O", 0.0648, 0.5884, 0.541], ["O", 0.3696, 0.8661, 0.4331], ["O", 0.0329, 0.6648, 0.6296], ["O", 0.3779, 0.3753, 0.9851], ["O", 0.1003, 0.578, 0.8847], ["Y", 0.1603, 0.4749, 0.832], ["Ge", 0.3175, 0.6834, 0.9264], ["Ge", 0.3062, 0.2638, 0.8813], ["Y", 0.592, 0.079, 0.7445], ["O", 0.8724, 0.1414, 0.8754], ["O", 0.4665, 0.0595, 0.802], ["O", 0.4902, 0.8771, 0.7053], ["O", 0.2629, 0.5484, 0.5123], ["O", 0.0212, 0.6981, 0.9565], ["O", 0.692, 0.9081, 0.7631], ["O", 0.8762, 0.3785, 0.4316], ["O", 0.3973, 0.1356, 0.7225], ["O", 0.8925, 0.235, 0.5735], ["O", 0.9581, 0.3951, 0.8583], ["Ge", 0.1721, 0.474, 0.5615], ["O", 0.4898, 0.4211, 0.4555], ["O", 0.7104, 0.0346, 0.955], ["O", 0.2003, 0.2731, 0.8346], ["O", 0.8164, 0.8599, 0.6269], ["O", 0.839, 0.5282, 0.9445], ["O", 0.1012, 0.5432, 0.7725], ["O", 0.5951, 0.7756, 0.6399], ["Ge", 0.7163, 0.1758, 0.6676], ["Y", 0.2992, 0.1771, 0.784], ["Ge", 0.9782, 0.709, 0.5755], ["O", 0.2042, 0.0393, 0.5285], ["Y", 0.2708, 0.9334, 0.8526], ["Ge", 0.8251, 0.4872, 0.8595], ["O", 0.3843, 0.6113, 0.7262]]}, "structure_after_r2scan": {"lattice_angstrom": [[10.88, 0.0, 0.0], [0.0, 10.88, 0.0], [0.0, 0.0, 32.486]], "sites_fractional": [["Si", 0.0046, 0.0243, 0.4181], ["Si", 0.2231, 0.2204, 0.4226], ["Si", 0.9743, 0.486, 0.4216], ["Si", 0.2755, 0.7674, 0.4159], ["Si", 0.4748, 0.9788, 0.4254], ["Si", 0.7755, 0.2703, 0.4197], ["Si", 0.5288, 0.5048, 0.4214], ["Si", 0.714, 0.7347, 0.4257], ["Si", 0.1258, 0.3788, 0.3814], ["Si", 0.3746, 0.1239, 0.3801], ["Si", 0.1219, 0.877, 0.3782], ["Si", 0.3855, 0.6197, 0.3771], ["Si", 0.6336, 0.3744, 0.3749], ["Si", 0.8742, 0.1323, 0.3734], ["Si", 0.619, 0.8767, 0.3796], ["Si", 0.8675, 0.6323, 0.3809], ["Si", 0.005, 0.256, 0.3354], ["Si", 0.2496, 0.0007, 0.3364], ["Si", 0.9979, 0.7494, 0.337], ["Si", 0.2514, 0.4997, 0.337], ["Si", 0.4999, 0.2489, 0.3367], ["Si", 0.7469, 0.999, 0.3363], ["Si", 0.5023, 0.7505, 0.3355], ["Si", 0.754, 0.505, 0.3354], ["Si", 0.125, 0.125, 0.293], ["Si", 0.375, 0.375, 0.293], ["Si", 0.125, 0.625, 0.293], ["Si", 0.375, 0.875, 0.293], ["Si", 0.625, 0.125, 0.293], ["Si", 0.875, 0.375, 0.293], ["Si", 0.625, 0.625, 0.293], ["Si", 0.875, 0.875, 0.293], ["Si", 0.0, 0.0, 0.2512], ["Si", 0.25, 0.25, 0.2512], ["Si", 0.0, 0.5, 0.2512], ["Si", 0.25, 0.75, 0.2512], ["Si", 0.5, 0.0, 0.2512], ["Si", 0.75, 0.25, 0.2512], ["Si", 0.5, 0.5, 0.2512], ["Si", 0.75, 0.75, 0.2512], ["Si", 0.125, 0.375, 0.2093], ["Si", 0.375, 0.125, 0.2093], ["Si", 0.125, 0.875, 0.2093], ["Si", 0.375, 0.625, 0.2093], ["Si", 0.625, 0.375, 0.2093], ["Si", 0.875, 0.125, 0.2093], ["Si", 0.625, 0.875, 0.2093], ["Si", 0.875, 0.625, 0.2093], ["Si", 0.0, 0.25, 0.1675], ["Si", 0.25, 0.0, 0.1675], ["Si", 0.0, 0.75, 0.1675], ["Si", 0.25, 0.5, 0.1675], ["Si", 0.5, 0.25, 0.1675], ["Si", 0.75, 0.0, 0.1675], ["Si", 0.5, 0.75, 0.1675], ["Si", 0.75, 0.5, 0.1675], ["Si", 0.125, 0.125, 0.1256], ["Si", 0.375, 0.375, 0.1256], ["Si", 0.125, 0.625, 0.1256], ["Si", 0.375, 0.875, 0.1256], ["Si", 0.625, 0.125, 0.1256], ["Si", 0.875, 0.375, 0.1256], ["Si", 0.625, 0.625, 0.1256], ["Si", 0.875, 0.875, 0.1256], ["Si", 0.0035, 0.9959, 0.0829], ["Si", 0.2465, 0.2553, 0.084], ["Si", 0.9981, 0.5014, 0.0817], ["Si", 0.25, 0.7503, 0.0824], ["Si", 0.4977, 0.0007, 0.0822], ["Si", 0.754, 0.2438, 0.0833], ["Si", 0.5107, 0.4913, 0.0846], ["Si", 0.7444, 0.7535, 0.0838], ["Si", 0.1226, 0.3758, 0.038], ["Si", 0.3654, 0.127, 0.0434], ["Si", 0.1271, 0.8743, 0.0381], ["Si", 0.3841, 0.6177, 0.0462], ["Si", 0.6224, 0.3546, 0.0402], ["Si", 0.8759, 0.1171, 0.0403], ["Si", 0.6192, 0.8727, 0.0385], ["Si", 0.8678, 0.6298, 0.0424], ["Si", 0.0146, 0.2228, 0.9969], ["Si", 0.2311, 0.0268, 0.9992], ["Si", 0.9753, 0.7685, 0.0003], ["Si", 0.2878, 0.4813, 0.0022], ["Si", 0.4741, 0.2584, 0.9994], ["Si", 0.7686, 0.9739, 0.9974], ["Si", 0.5157, 0.7146, 0.0], ["Si", 0.752, 0.5449, 0.988], ["O", 0.7395, 0.4474, 0.8075], ["O", 0.7401, 0.8087, 0.4667], ["Ge", 0.9232, 0.9941, 0.8534], ["O", 0.9493, 0.7615, 0.775], ["Y", 0.0744, 0.3533, 0.7238], ["Ge", 0.0243, 0.6517, 0.7439], ["O", 0.2754, 0.2433, 0.4699], ["O", 0.6556, 0.013, 0.6815], ["O", 0.0345, 0.0056, 0.6287], ["O", 0.0634, 0.433, 0.6043], ["Ge", 0.7062, 0.2367, 0.5738], ["Y", 0.7568, 0.7466, 0.8037], ["Ge", 0.0642, 0.9212, 0.5354], ["O", 0.0633, 0.9311, 0.8709], ["O", 0.6276, 0.6289, 0.9818], ["Y", 0.7446, 0.2113, 0.9221], ["O", 0.4466, 0.2706, 0.8396], ["Y", 0.9962, 0.7409, 0.8916], ["Y", 0.7119, 0.809, 0.7053], ["Ge", 0.2365, 0.1177, 0.6977], ["O", 0.2153, 0.9553, 0.7875], ["Y", 0.0422, 0.9492, 0.752], ["O", 0.1217, 0.1234, 0.9839], ["Ge", 0.4572, 0.7248, 0.8532], ["Ge", 0.6844, 0.781, 0.5988], ["Ge", 0.5446, 0.1393, 0.8351], ["O", 0.9505, 0.2868, 0.957], ["Y", 0.0129, 0.2334, 0.6185], ["O", 0.8985, 0.3257, 0.7538], ["O", 0.1667, 0.3139, 0.5478], ["O", 0.6626, 0.2493, 0.7103], ["O", 0.0984, 0.8218, 0.5779], ["O", 0.6317, 0.3748, 0.5553], ["Ge", 0.587, 0.5099, 0.5831], ["O", 0.4603, 0.8618, 0.8813], ["O", 0.5212, 0.0342, 0.469], ["O", 0.2445, 0.5556, 0.9593], ["O", 0.9195, 0.9949, 0.4558], ["Ge", 0.3538, 0.6433, 0.5496], ["O", 0.9476, 0.3707, 0.6655], ["O", 0.6074, 0.1087, 0.8825], ["O", 0.4255, 0.7517, 0.9613], ["O", 0.27, 0.3534, 0.7529], ["Y", 0.5462, 0.4519, 0.8347], ["O", 0.6449, 0.1288, 0.5385], ["O", 0.2156, 0.7697, 0.9031], ["Y", 0.319, 0.8034, 0.7491], ["Y", 0.1363, 0.8318, 0.6485], ["Ge", 0.3735, 0.4738, 0.7634], ["O", 0.2235, 0.676, 0.4499], ["O", 0.9165, 0.9724, 0.5411], ["O", 0.9441, 0.5747, 0.7041], ["O", 0.9411, 0.0458, 0.8016], ["Y", 0.7309, 0.4412, 0.7396], ["Ge", 0.8911, 0.9755, 0.6499], ["O", 0.3486, 0.7649, 0.8156], ["Y", 0.0297, 0.485, 0.946], ["O", 0.1336, 0.7562, 0.7227], ["Y", 0.3495, 0.5526, 0.6611], ["O", 0.1145, 0.1207, 0.4304], ["O", 0.6377, 0.8753, 0.5592], ["O", 0.7061, 0.4068, 0.0009], ["Ge", 0.1191, 0.6495, 0.4914], ["O", 0.2104, 0.9583, 0.6952], ["O", 0.8528, 0.6245, 0.8571], ["O", 0.4965, 0.5758, 0.5439], ["O", 0.9128, 0.9043, 0.6976], ["O", 0.3591, 0.7991, 0.5468], ["Y", 0.7665, 0.9842, 0.4987], ["O", 0.4126, 0.6072, 0.89], ["O", 0.7095, 0.3834, 0.8828], ["O", 0.5123, 0.4886, 0.6291], ["O", 0.0209, 0.5482, 0.464], ["O", 0.8372, 0.8602, 0.8575], ["O", 0.0806, 0.8078, 0.4959], ["O", 0.7125, 0.2055, 0.4586], ["O", 0.4221, 0.9724, 0.6207], ["O", 0.7072, 0.6212, 0.5899], ["Ge", 0.4502, 0.861, 0.6568], ["O", 0.3205, 0.9876, 0.9629], ["O", 0.3423, 0.0891, 0.8821], ["Y", 0.4885, 0.0104, 0.9284], ["O", 0.7209, 0.6451, 0.7419], ["O", 0.5874, 0.6583, 0.8327], ["O", 0.3269, 0.7526, 0.6535], ["O", 0.3453, 0.5039, 0.816], ["O", 0.5345, 0.2027, 0.9581], ["O", 0.8749, 0.8724, 0.9843], ["O", 0.8504, 0.1332, 0.6538], ["Ge", 0.2408, 0.1925, 0.5214], ["O", 0.6214, 0.6175, 0.434], ["Y", 0.8547, 0.2314, 0.8089], ["O", 0.1663, 0.4972, 0.6784], ["Y", 0.4594, 0.9734, 0.5558], ["O", 0.2756, 0.5613, 0.5913], ["O", 0.5296, 0.4296, 0.7658], ["O", 0.628, 0.2137, 0.6209], ["Y", 0.5347, 0.2415, 0.4912], ["O", 0.3912, 0.1659, 0.5368], ["O", 0.1262, 0.1502, 0.7397], ["Ge", 0.0211, 0.5143, 0.6544], ["O", 0.1782, 0.222, 0.6628], ["O", 0.6609, 0.175, 0.7991], ["O", 0.0461, 0.5898, 0.5421], ["O", 0.3704, 0.872, 0.4338], ["O", 0.0172, 0.6624, 0.6298], ["O", 0.3808, 0.3735, 0.987], ["O", 0.0836, 0.5535, 0.8884], ["Y", 0.1432, 0.4563, 0.8333], ["Ge", 0.3178, 0.6753, 0.9283], ["Ge", 0.3054, 0.2523, 0.8822], ["Y", 0.5745, 0.0617, 0.7441], ["O", 0.8673, 0.1295, 0.8757], ["O", 0.4536, 0.0446, 0.8032], ["O", 0.4768, 0.8704, 0.7104], ["O", 0.2491, 0.5587, 0.5158], ["O", 0.021, 0.6973, 0.9591], ["O", 0.6867, 0.8987, 0.763], ["O", 0.8766, 0.3757, 0.433], ["O", 0.3792, 0.1283, 0.7232], ["O", 0.8615, 0.2476, 0.5753], ["O", 0.9508, 0.3751, 0.8474], ["Ge", 0.1556, 0.4777, 0.5626], ["O", 0.493, 0.4124, 0.4575], ["O", 0.7085, 0.0294, 0.9561], ["O", 0.195, 0.2584, 0.8378], ["O", 0.8054, 0.8499, 0.6284], ["O", 0.837, 0.5319, 0.9482], ["O", 0.0853, 0.53, 0.7729], ["O", 0.5828, 0.7708, 0.6429], ["Ge", 0.6928, 0.1636, 0.6669], ["Y", 0.2863, 0.1639, 0.786], ["Ge", 0.9588, 0.708, 0.5767], ["O", 0.1722, 0.0469, 0.5303], ["Y", 0.2633, 0.9212, 0.855], ["Ge", 0.8225, 0.4695, 0.8548], ["O", 0.3658, 0.5998, 0.7293]]}, "definitions": "The barrier for holes is the channel's valence edge less the insulator's, and that for electrons is the insulator's conduction edge less the channel's. By our own rule, the glass's valence edge passes over one filled level for every 20 anions, which in oxides usually puts it 0.2 to 0.7 eV under the highest, and with nitrogen can put it further. Its conduction edge passes over up to as many empty levels that are spread over fewer than ten atoms.", "notes_on_the_results": {"why_null": "Most of this design's stacks have no gap, so charge can cross their interfaces and pin the line-up. The mean barriers are left null, as are those of each stack with no gap."}, "run_times": ["r²SCAN and HSE06 on the channel's crystal in our DFT code (8 atoms): 26 s on 16 vCPUs (Intel Xeon).", "melt, quench and vibrations of the glass with PET-MAD, 6 runs (110 atoms): 1,279 to 2,156 s each on 4 vCPUs (AMD EPYC, Intel Xeon).", "r²SCAN relaxation of the glass in our DFT code, 6 runs (110 atoms): 194 to 451 s each on 16 vCPUs (AMD EPYC, Intel Xeon).", "levels of the glass in our DFT code, once with HSE06 and twice with dielectric-dependent PBE0, 6 runs (110 atoms): 304 to 824 s each on 16 vCPUs (AMD EPYC, Intel Xeon).", "melt and quench of the insulator on the channel with PET-MAD, 10 runs (225 atoms): 1,049 to 1,300 s each on 16 vCPUs (AMD EPYC).", "r²SCAN relaxation of the stack in our DFT code, 10 runs (225 atoms): 110 to 532 s each on 16 vCPUs (AMD EPYC, Intel Xeon)."]}